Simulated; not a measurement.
{"formula": "Y3Ag4Sn2Si2", "space_group": "Immm", "property": "Mössbauer parameters", "of": {"nucleus": "119Sn"}, "method": {"name": "r²SCAN", "program": "dft", "known_error": "In our tests its isomer shifts missed 27 measured ones by 0.12 mm/s on average, and its splittings were typically a quarter off, and too large for tin(II)."}, "notes": ["The parameters are for atoms at rest. Velocities are for the γ ray of 23.87 keV. The splitting has the sign of eQVzz, for the excited level's tabulated quadrupole moment Q of −132 mb (Stone, IAEA, INDC(NDS)-0833, 2021).", "The isomer shift is against CaSnO₃ or SnO₂, from the density at the nucleus by a straight line that is fitted to the measured shifts of 27 sites. How well it ranks similar crystals hasn't been tested.", "Spin–orbit coupling is left out, which can move the gradients at and beside Sn. In our tests it moved some heavy elements' by next to nothing, and Bi's in Bi₂Se₃ by over half."], "values": {"sites": {"Sn": {"isomer_shift_mm_per_s": 1.7, "quadrupole_splitting_mm_per_s": -0.98, "Vzz_1e21_V_per_m2": 11.0, "asymmetry": 0.7, "Vzz_axis": "along b"}}}, "structure": {"cell": {"a": 4.445, "b": 7.075, "c": 14.873}, "sites": [["Y", "2a", 0, 0, 0], ["Y", "4j", 0.5, 0, 0.3783], ["Ag", "8l", 0, 0.3027, 0.3446], ["Sn", "4i", 0, 0, 0.2183], ["Si", "4h", 0, 0.171, 0.5]], "relaxed_in": "r²SCAN", "starting_structure": "a calculated one from the Open Quantum Materials Database"}, "ground_state": {"method": "r²SCAN", "program": "dft", "energy_above_hull_meV_per_atom": 7, "magnetic_order": "none"}, "notes_on_the_results": {"notes": ["By Löwdin's projections, Sn's valence shell holds 1.46 s and 3.45 p electrons, of which the p orbital along the axis of Vzz holds 1.08 electrons, and the two across it 1.19 each on average. These counts move charge from anions to cations, so they compare only between sites with like neighbours, and to about 0.03 electron. In our tests an imbalance of under 0.2 electron followed the gradient poorly. In a few test crystals an s electron was worth about +3.6 mm/s of shift, and a p electron −0.4."]}, "run_times": {"this_property": ["r²SCAN single point with electric field gradients, 2 runs (11 atoms): 9 s (432 k-points) and 18 s (960 k-points) on 16 vCPUs (AMD EPYC).", "r²SCAN single point (11 atoms, 432 k-points): 11 s on 16 vCPUs (AMD EPYC).", "Together these used 10 vCPU-minutes."]}}